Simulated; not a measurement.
{"formula": "HfTeSe", "space_group": "C2/m", "property": "orbital make-up of the electronic states", "method": {"name": "r²SCAN+rVV10, with Löwdin's projections of the states", "program": "our DFT code", "known_error": "In our tests on 61 crystals, our DFT code and VASP agreed within 0.05 eV on a centre and 1 point on a share nine times in ten, but another choice of orbitals often changes a share by 10 to 60% of itself, and typically moves a centre by 0.1 eV, or by 0.3 for an early metal's d and 0.7 for a metal's p."}, "notes": ["Our DFT code projects the states on free atoms' orbitals, made orthogonal by Löwdin's method, and our own script averages over energy, so counts and shares are approximate.", "A shell's centre is the mean energy of the middle 80% of its filled states, over all its element's atoms, and its marks are the means around their 10% and 90% points. Its count includes its share of the bonds, so a formally empty shell has one too.", "Energies are from the valence-band top, and states are counted down to −17 eV. A shell may have gaps between its marks, so its centre is a mean and needn't be a level. Weight in a distant band can pull a mark far out, and the centre too.", "The shares of the highest filled and the lowest empty state are means over any states that are degenerate with them. Those within 0.3 eV can differ, since a flatter band nearby can outweigh that state.", "The rest of the states lies in shells that aren't named, such as most elements' outer s, or in no orbital, as between the atoms. Most metals' empty p shells aren't projected on, so their neighbours' counts and shares take in part of that weight.", "These states are calculated without spin–orbit coupling, which would split Hf 5d, Se 4p and Te 5p, and could mix or swap the make-up of the band edges."], "caution": "The crystal's structure or ground state is in some doubt; see the notes after the results.", "structure": {"cell": {"a": 14.508, "b": 3.871, "c": 6.683, "beta": 115.22}, "sites": [["Hf", "4i", 0.2502, 0, 0.2592], ["Te", "4i", 0.1137, 0, 0.7936], ["Se", "4i", 0.3649, 0, 0.6938]], "relaxed_in": "r²SCAN+rVV10", "starting_structure": "a calculated one from the Alexandria database"}, "values": {"filled_shells": {"Hf 5d": {"electrons_per_atom": 2.7, "centre_eV": null, "lower_mark_eV": null, "upper_mark_eV": -1.7}, "Te 5s": {"electrons_per_atom": 1.8, "centre_eV": -11.16, "lower_mark_eV": -11.6, "upper_mark_eV": -8.0}, "Te 5p": {"electrons_per_atom": 4.4, "centre_eV": -2.64, "lower_mark_eV": -4.7, "upper_mark_eV": -1.2}, "Se 4p": {"electrons_per_atom": 4.5, "centre_eV": -3.52, "lower_mark_eV": -5.0, "upper_mark_eV": -1.7}}, "shares_within_0.3_eV_of_the_valence_band_top_percent": {"Te 5p": 61, "Se 4p": 26, "Hf 5d": 10, "the rest": 2}, "shares_within_0.3_eV_of_the_conduction_band_bottom_percent": {"Hf 5d": 76, "Se 4p": 10, "Te 5p": 7, "Te 5s": 1, "the rest": 6}, "shares_of_the_highest_filled_state_percent": {"Te 5p": 66, "Se 4p": 30, "Hf 5d": 3, "the rest": 2}, "shares_of_the_lowest_empty_state_percent": {"Hf 5d": 80, "Se 4p": 10, "Te 5p": 5, "Te 5s": 1, "the rest": 5}}, "ground_state": {"method": "r²SCAN+rVV10", "program": "our DFT code", "energy_above_hull_meV_per_atom": 4, "magnetic_order": "none"}, "notes_on_the_results": {"notes": ["Part of Hf 5d lies far down, among the s bands, which pull its lower mark down to −10.0 eV, and can pull its centre too, which comes out at −3.72 eV, so neither is given as a value.", "The remaining notes are on the crystal's structure and ground state.", "In r²SCAN+rVV10, a gap as narrow as this crystal's is often half the real one, or less."]}, "run_times": {"this_property": ["Our DFT code, r²SCAN+rVV10 single point with density of states (6 atoms, 600 k-points, 2,025-point k-mesh for the density of states): 36 s on 16 vCPUs (AMD EPYC)."]}}